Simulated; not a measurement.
{"formula": "NbNi12Sb3", "space_group": "P4/mmm", "property": "magnetic moments under pressure", "method": {"name": "r²SCAN, from cells of slightly less and more volume with the shape and atoms relaxed, at 0 K", "program": "dft", "known_error": "In our tests of r²SCAN on three strongly magnetic metals, the net moment's fall with pressure was within 12% of the measured one in two of them, but three times too small in YFe₂, and in 29 crystals whose d ln m/d ln V was 1 or more, another meta-GGA found no magnetic order in half, and typically differed by a factor of two in the rest."}, "notes": ["The values leave out spin–orbit coupling."], "caution": "The crystal's structure or ground state is in some doubt; see the notes after the results.", "structure": {"cell": {"a": 3.68, "c": 14.738}, "sites": [["Nb", "1a", 0, 0, 0], ["Ni", "1c", 0.5, 0.5, 0], ["Ni", "1d", 0.5, 0.5, 0.5], ["Ni", "2h", 0.5, 0.5, 0.247], ["Ni", "4i", 0, 0.5, 0.1196], ["Ni", "4i", 0, 0.5, 0.3739], ["Sb", "1b", 0, 0, 0.5], ["Sb", "2g", 0, 0, 0.2491]], "relaxed_in": "r²SCAN", "starting_structure": "a calculated one from the Alexandria database"}, "values": {"log_moment_slope_with_log_volume": 5.03, "hydrostatic_bulk_modulus_GPa": 191}, "ground_state": {"method": "r²SCAN", "program": "dft", "energy_above_hull_meV_per_atom": 38, "magnetic_order": "antiferromagnetic", "kind_of_order_is_decided_in_this_method": false}, "notes_on_the_results": {"notes": ["With 2% less and more volume (steps of 0.02 in ln V), and the shape and atoms relaxed, in the same magnetic order, the pressure changes by +4.01 and −3.63 GPa, which is a bulk modulus of 191 GPa. Each 1% of volume changes a by 0.32% and c by 0.37%.", "The integral of the spin density's size, which is 0.14 μB per atom, changes by −10.25% when squeezed and by +9.85% when stretched, so d ln m/d ln V is 5.03.", "The remaining notes are on the crystal's structure and ground state.", "The magnetic order is undecided, since the lowest states are too close to rank with confidence. DFT often gives a metal weak moments that the real one lacks, so this one's may not be real."]}, "run_times": {"this_property": ["r²SCAN relaxation in a fixed cell, 7 runs (32 atoms, 242 k-points, spin-polarised): from 2.1 min (1 step) to 6.8 min (4 steps) on 16 vCPUs (Intel Xeon), summing to 32 min."]}}